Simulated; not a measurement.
{"fragment": "CH3", "formula": "CH3", "covered_by": "CH*, 14 in the cell, or 13.8 a nm²", "face": "Ru(0001)", "about": "Part of a network of reactions for the thermal atomic layer deposition of Ru on itself. The slab was cut from the crystal at rev-vdW-DF2's lattice (a = 2.711, c = 4.276 Å), and is 6.4 Å thick, with its lowest 50% of atoms held. In rev-vdW-DF2's tests of this slab with Cl, CO and an adatom, a finer k-mesh than the energies' moved an energy of adsorption by up to 0.01 eV (0.5%), a wider cell (where the site was the same) by 0.01 eV (0.6%), and more held layers by 0.07 eV (3.3%), where the percentages are of those energies' mean size.", "method": "Plane-wave PAW DFT in our DFT code. rev-vdW-DF2 made the structures and vibrations, from starts that learned potentials proposed, and r²SCAN+rVV10, optB88-vdW and RPBE are single points on those structures. optB88-vdW is close kin to rev-vdW-DF2, so their agreement shows little. RPBE has no dispersion, so it binds large fragments too weakly, to the slab and to each other. A star marks what is adsorbed. Energies are electronic, with no zero-point energy unless they say so. PET-MAD ran with D3 dispersion. The slab is Ru64, with its lowest 32 atoms held, in a cell of 1.02 nm² by 22.5 Å, with a dipole correction. Its k-mesh is 2×2 shifted for structures and 3×3 shifted for energies, which are extrapolated from a Gaussian smearing of 0.2 eV. Each energy had a search for lower electronic states. rev-vdW-DF2's also tested for a magnet, and the other methods have spin only where it found one. In a bond or a structure the slab's atoms are marked (s) and the layer's (l), and z is from the slab's highest atom under the layer alone. Atoms count as bonded within 1.22 times the sum of their covalent radii plus 0.1 Å, and hollows of different stacking aren't told apart. Wavenumbers are with the slab held still, so by the reduced mass the stretch of a bond to one of its atoms is too low, by up to about half where that atom is much the lighter. The layer is held still too, so the stretch of a heavy atom's bond to one of its light atoms can be several times too low. The layer's copies are spectators, and whatever the equation names is added to them. Every structure has that same count, which stay whole on the slab but are arranged anew, and its energy is taken against the layer alone, as its own search arranged it, which needn't be the lowest way. What is added can squeeze the spectators into the rest of a small cell, which can cost more than on a wide face at this coverage. Only a metal atom that is added, bare or in a complex, may bond to spectators, and not if one of its ligands is their like. Any other bond to one counts as another species, and so as another step. Whether such a layer would form, or last at a process's temperature, isn't tested here.", "the_layer_alone_in_rev-vdW-DF2": {"copies_by_their_bonds": {"C to 3 Ru": 14}}, "known_errors": ["Against 9 binding energies of H, O and small molecules on Ru, Rh and Ir, derived from measurements, the mean absolute error was 0.33 eV (29% of the mean size) in rev-vdW-DF2, 0.49 (43%) in r²SCAN+rVV10, 0.33 (29%) in optB88-vdW and 0.29 (25%) in RPBE. In rev-vdW-DF2, all of them were too strong. RPBE's error is mostly that of NH₃ and two alkanes, which it binds too weakly or not at all. In rev-vdW-DF2, 7 differences between them of over 0.2 eV (0.61 on average) were 25% off, and 100% had the right sign. So rev-vdW-DF2 missed our pass mark (0.2 eV and 25%, with differences under 50% off and 85% right in sign). Trends between faces are barely tested. No measured case had a halogen, a precursor or a large ligand, or was on Mo or a compound.", "That check is of clean faces. Among spectators only two values were checked, water's binding among O on Ru and CO's barrier to burning among O on Rh (with 0.44 of a layer, against the measured 0.5), and the mean absolute error was 0.18 eV (20% of the mean size) in rev-vdW-DF2, 0.33 (37%) in r²SCAN+rVV10, 0.18 (21%) in optB88-vdW and 0.27 (30%) in RPBE. These are too few for a pass.", "A lower arrangement may exist. A fragment that is no step's reactant has seldom had such a start.", "Of 161 random states and tops on covered faces, a search twice as long from another seed found one lower by over 0.1 eV for 29 (18%), by 1.12 eV at most, and only a higher one for 25. It found one for 1 of the 2 that had none.", "In 14 random cases with no spin in the narrower cells, VASP's r²SCAN+rVV10 gave the saddles' heights over their two ends within 0.008 eV of this program's on average (1.0% of their mean size), and 0.04 eV at worst."], "search": "The learned potential PET-MAD relaxed 56 starts, and then 32 changes to the lowest. Some were set aside, as two spectators came within bonding distance (30 starts); a spectator broke up (4 starts). Another learned potential relaxed the lowest again. DFT relaxed 3 of the proposed structures.", "reaction": "CH3(g) → CH3*", "its_energy_eV": {"covered": {"rev-vdW-DF2": -0.89, "r²SCAN+rVV10": -0.73, "optB88-vdW": -0.8, "RPBE": -0.03, "range": "0.86 eV, 140% of their mean size (0.16 eV without RPBE)", "signs": "too near zero to tell"}, "clean": {"rev-vdW-DF2": -2.48, "r²SCAN+rVV10": -2.46, "optB88-vdW": -2.33, "RPBE": -1.78}}, "rise_from_the_clean_face_eV": {"rev-vdW-DF2": 1.6, "r²SCAN+rVV10": 1.74, "optB88-vdW": 1.54, "RPBE": 1.75, "range": "0.21 eV, 13% of their mean size (0.20 eV without RPBE)", "signs": "agree"}, "in_rev-vdW-DF2": {"bonded": "C to 1 Ru", "bonded_on_the_clean_face": "C to 3 Ru", "bonds_to_the_slab_Å": {"C1–Ru(s)": [2.23]}, "own_bonds_Å": {"C1–H2": 1.09, "C1–H3": 1.09, "C1–H4": 1.1}, "bader_charge_e": -0.18, "bader_charges_e": {"C1": -0.15, "H2": -0.0, "H3": -0.02, "H4": -0.01}, "work_function_eV": {"the_layer_alone": 3.9, "with_it": 3.93}, "wavenumbers_cm-1": "145 216 358 408 705 777 1137 1381 1445 2940 3039 3101", "to_the_nearest_spectators_Å": ["H3–H(l) 2.20", "H2–C(l) 2.24", "C1–C(l) 2.42"], "structure_Å": "C1 0.00 0.00 2.27; H2 -1.08 -0.05 2.41; H3 0.34 0.92 2.76; H4 0.49 -0.88 2.72; Ru(s) 0.59 -0.05 0.13; H(l) 0.59 3.06 2.32; C(l) -2.05 -1.63 1.17; C(l) 2.06 0.72 1.22"}, "run_times": ["a search for a fragment's layers with the learned potential PET-MAD (104 atoms): 704 s on 16 vCPUs (AMD EPYC).", "anneals by molecular dynamics, and relaxations with a learned potential, and not DFT (92 atoms): 105 s on one shared H100.", "relaxations with a learned potential, and not DFT, 2 runs (92 to 96 atoms): 1 s each on one shared H100.", "rev-vdW-DF2 relaxation of a slab in our DFT code, 6 runs (92 to 96 atoms): 44 to 155 s each on 16 vCPUs (AMD EPYC, Intel Xeon).", "rev-vdW-DF2 single point on a slab in our DFT code, with a search for lower electronic states, 3 runs (92 to 96 atoms): 88 to 370 s each on 16 vCPUs (AMD EPYC, Intel Xeon).", "a search for a fragment's poses with the learned potential PET-MAD (68 atoms): 67 s on 16 vCPUs (AMD EPYC).", "a search for a fragment's poses among spectators with the learned potential PET-MAD (96 atoms): 185 s on 16 vCPUs (Intel Xeon).", "r²SCAN+rVV10 single point on a slab in our DFT code, with a search for lower electronic states, 2 runs (92 to 96 atoms): 150 to 270 s each on 16 vCPUs (AMD EPYC, Intel Xeon).", "optB88-vdW single point on a slab in our DFT code, with a search for lower electronic states, 2 runs (92 to 96 atoms): 50 to 223 s each on 16 vCPUs (AMD EPYC, Intel Xeon).", "RPBE single point on a slab in our DFT code, with a search for lower electronic states, 2 runs (92 to 96 atoms): 38 to 56 s each on 16 vCPUs (AMD EPYC, Intel Xeon).", "rev-vdW-DF2 force constants of an adsorbate by finite differences in our DFT code (96 atoms): 492 s on 16 vCPUs (Intel Xeon)."]}